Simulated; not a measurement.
{"formula": "AgIn5Se8", "space_group": "P-42m", "property": "point defect", "of": {"defect": "Ag vacancy"}, "method": {"name": "r²SCAN+rVV10 supercell at one k-point, searched from several starting structures in PBEsol, corrected for its size, and set against HSE06's band edges", "program": "VASP 6.6.1, with our DFT code for the band edges and the permittivity, and pydefect 0.10.1 for the correction", "known_error": "This sort of defect wasn't checked systematically, but donors' levels deeper than 0.1 eV were 0.4 eV from measured ones on average, and anion vacancies' 0.6 eV, and localised holes were up to 0.8 eV too deep; formation energies were 0.5 eV off for Schottky and Frenkel pairs, nearly all in halides, and a like calculation of neutral oxygen vacancies was 0.8 eV off."}, "notes": ["Charges from +1 to −1 were calculated, in a supercell of 56 atoms whose images lie 11.6 Å apart. There, at one mean-value k-point, away from Γ, VASP relaxed eight defect structures with PBEsol, and then, with r²SCAN+rVV10, the best at each charge that the defect held. A relaxation stops, often at its first step in the second functional, once it is predicted to gain under 4 meV more in the first or 8 meV in the second, and that gain is counted. One that runs out of steps may have up to 50 meV left. The size correction (after Kumagai and Oba) uses a static permittivity of 10.4 to 11.5 by axis.", "The remaining notes are on the crystal's structure and ground state.", "A real form can lie above another if it is made at high pressure or temperature. DFT can also misrank two forms, as r²SCAN puts rutile above anatase, and hcp Co above bcc.", "r²SCAN+rVV10 puts Cu's and Ag's filled d levels too high, so such a compound's gap is typically 0.6 to 1.1 eV too narrow, and can close."], "caution": "Some of these results are doubtful; see the notes after them.", "structure": {"cell": {"a": 5.799, "c": 11.761}, "sites": [["Ag", "1a", 0, 0, 0], ["In", "1b", 0.5, 0.5, 0.5], ["In", "4m", 0, 0.5, 0.2453], ["Se", "4n", 0.225, 0.225, 0.3883], ["Se", "4n", 0.2754, 0.2754, 0.8836]], "relaxed_in": "r²SCAN+rVV10", "starting_structure": "a measured one from the Crystallography Open Database"}, "values": {"host_band_gap_eV": 1.18, "stable_charges": [0, -1], "further_charges_may_be_stable": true, "transition_levels": [{"charges": "0/-1", "above_valence_band_eV": 0.51, "below_conduction_band_eV": 0.67, "kind": "hole localised at the defect"}], "formation_energy_with_fermi_level_at_valence_band_top_eV": {"+1": 0.9, "0": 0.86, "-1": 1.37}, "formation_energy_with_fermi_level_in_mid_gap_eV": 0.78, "growth_for_these_energies": {"favours_the_defect": "most", "chemical_potentials_from_elements_at_0_K_eV": {"Ag": -0.34}, "in_equilibrium_with": ["elemental Se", "solid AgIn₃Se₅ (structure by analogy)", "solid In₂Se₃ (structure by analogy)"]}, "opposite_growth": {"chemical_potentials_from_elements_at_0_K_eV": {"Ag": 0.0}, "in_equilibrium_with": ["elemental Ag"], "adds_to_formation_energy_eV": 0.34}, "unpaired_electrons": {"0": 1, "-1": 0}, "capture_of_a_carrier": {"charge_before": 0, "captures": "electron", "zero_phonon_line_eV": 0.67, "relaxation_energy_eV": 0.49, "mean_phonon_energy_meV": 18, "huang_rhys_factor": 27.0, "classical_barrier_to_nonradiative_capture_eV": 0.02, "emission_peak_if_radiative_eV": null, "emission_width_at_300_K_eV": null}}, "ground_state": {"method": "r²SCAN+rVV10", "program": "our DFT code", "energy_above_hull_meV_per_atom": 6, "magnetic_order": "none"}, "notes_on_the_results": {"notes": ["Aligned by the mean electrostatic potential, HSE06's valence-band top lies 0.36 eV below r²SCAN+rVV10's, and its conduction-band bottom 0.19 eV above r²SCAN+rVV10's, whose gap is 0.63 eV with the supercell's settings. Unless it is said below, a deep level stays put while those edges move, so its depth changes by that edge's shift.", "At the level (0/−1) the hole is localised on a pair of Se that were 4.05 Å apart. Its energy is taken from the orbital that it empties, in the distorted cell with that orbital filled, since r²SCAN would spread it out, and moves with the valence-band top from r²SCAN to HSE06. It isn't known whether the defect can turn positive, since no starting structure put a second hole into the first one's distortion.", "At a charge of −1, its 4 nearest Se (at first 2.64 Å away) move by 0.1 to 0.4 Å inwards. At a charge of 0 the defect has the localised hole. It is shared by two Se, which close from 4.05 to 3.31 Å and hold 41% of its orbital each.", "These energies put the crystal 2 meV per atom above its competing phases of other formulas, which is within the functional's error, so it is taken as level with them, which narrows the chemical potentials' range or fixes them.", "At a charge of 0 the defect can capture an electron from the conduction-band bottom, which frees 0.67 eV. The atoms then move, by 5.7 amu^½ Å in mass-weighted distance, and give 0.49 eV to phonons, so the emission peaks at 0.19 eV. Of that relaxation, 0.07 eV is the correction for the cell's size, mostly for the ions' polarisation beyond it. The motion and its forces are only those within the cell. By the forces that set off that motion, the phonons' mean energy is 18 meV, and so the Huang–Rhys factor is 27. That makes the band 0.22 eV wide at half its height in the cold, and 0.38 eV at 300 K. The two states' parabolas cross 0.02 eV up, which is the classical barrier to capture without light. Any error in HSE06's gap passes into these energies. Stiff modes rule the phonons' mean energy, so the Huang–Rhys factor is a lower bound. By these energies so much of what the capture frees goes to phonons that it would hardly give light, so its peak and width are only for information. In our tests in GaN, this method's emission peaks were 0.15 to 0.9 eV too low.", "Whether the perfect crystal traps a hole as deeply isn't known.", "The remaining notes are on the crystal's structure and ground state.", "The crystal lies 6 meV per atom above another structure of this formula, one built by analogy with a form of AgIn₅S₈, in space group F-43m."]}, "run_times": {"this_property": ["Our DFT code, r²SCAN single point, 2 runs (14 atoms): 17 s (32 k-points) and 29 s (100 k-points) on 4 vCPUs (AMD EPYC).", "Our DFT code, r²SCAN single point with band energies (14 atoms, 64 k-points, bands at 59 k-points): 21 s on 16 vCPUs (AMD EPYC).", "Our DFT code, r²SCAN single point with band energies (14 atoms, 64 k-points, bands at 14 k-points): 31 s on 4 vCPUs (AMD EPYC).", "Our DFT code, HSE06 single point with band energies (14 atoms, 75 k-points, bands at 2 k-points): 4.1 min on 16 vCPUs (AMD EPYC).", "Our DFT code, r²SCAN single point with band energies (14 atoms, 75 k-points, bands at 4 k-points): 15 s on 4 vCPUs (AMD EPYC).", "Our DFT code, r²SCAN DFPT Γ-point phonons, permittivity and Born charges with their ground state (14 atoms, 100 k-points, 405-point k-mesh for the density and further k-points of its own for the field's response): 4.1 min on 16 vCPUs (AMD EPYC).", "pydefect, finite-size charge corrections, 16 runs: 2 to 5 s each on 4 vCPUs (AMD EPYC), summing to 44 s.", "Its runs, timed or not, include those on the perfect crystal, and any on an element, but not those behind its hull of competing phases."]}}